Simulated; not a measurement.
{"formula": "HfNb3Ga2C2", "space_group": "P3m1", "property": "plasma frequency and Fermi velocity", "method": {"name": "r²SCAN", "program": "The DFT code and BoltzTraP2 26.3.1", "known_error": "In our tests on 28 metals, its plasma frequencies missed the measured ones by 13% in the median and were mostly too high, most of all in the magnets Fe and FeSn, at 1.7 and 2.6 times the measured."}, "notes": ["BoltzTraP2 interpolated the bands from 181 irreducible k-points. The sums over the Fermi surface are at 300 K, without spin–orbit coupling. The plasma frequency is Drude's, unscreened. All electrons are taken to have one mean free path λ, which isn't calculated. Correlations that make electrons heavier are left out."], "values": {"plasma_frequency_eV": 3.49, "rms_fermi_velocity_1e5_m_per_s": 4.45, "resistivity_times_mean_free_path_1e-16_ohm_m2": 19.4, "lowest_plasma_frequency_eV": 2.66, "highest_plasma_frequency_eV": 3.84, "resistivity_times_mean_free_path_along_best_axis_1e-16_ohm_m2": 16.8, "resistivity_times_mean_free_path_along_worst_axis_1e-16_ohm_m2": 28.1}, "structure": {"cell": {"a": 3.164, "c": 13.674}, "sites": [["Hf", "1a", 0, 0, 0], ["Nb", "1a", 0, 0, 0.323], ["Nb", "1b", "1/3", "2/3", 0.5002], ["Nb", "1b", "1/3", "2/3", 0.8159], ["Ga", "1a", 0, 0, 0.6577], ["Ga", "1b", "1/3", "2/3", 0.1655], ["C", "1c", "2/3", "1/3", 0.4113], ["C", "1c", "2/3", "1/3", 0.9062]], "relaxed_in": "r²SCAN", "starting_structure": "a calculated one, made by putting other elements into a structure from the Materials Project or the Crystallography Open Database and relaxing it with the learned potential PET-OMat"}, "ground_state": {"method": "r²SCAN", "program": "dft", "energy_above_hull_meV_per_atom": 11, "magnetic_order": "none"}, "notes_on_the_results": {"notes": ["The plasma frequency is 3.84 eV in the ab plane and 2.66 along c, with a root mean square of 3.49. On their own k-mesh, these sums have 0.35 states per eV and atom at the Fermi level.", "The resistivity times λ is 16.8 × 10⁻¹⁶ Ω m² in the ab plane and 28.1 along c, with a harmonic mean of 19.4."]}, "run_times": {"this_property": ["r²SCAN single point with band energies, 2 runs (8 atoms, 441 k-points): 12 s (bands at 100 k-points) and 26 s (bands at 181 k-points) on 4 vCPUs (AMD EPYC).", "r²SCAN single point with band energies (8 atoms, 441 k-points, bands at 320 k-points): 18 s on 16 vCPUs (AMD EPYC).", "BoltzTraP2, band interpolation and Boltzmann transport, 2 runs (8 atoms, 6 bands): 5 s (181 irreducible k-points) and 6 s (100 irreducible k-points) on 4 vCPUs (AMD EPYC).", "Together these used 8.1 vCPU-minutes."]}}